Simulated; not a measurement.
{"formula": "YRhTe", "space_group": "F-43m", "property": "effective masses", "method": {"name": "r²SCAN without spin–orbit coupling or phonons, as the bare bands' conductivity masses, averaged over each edge's carriers at 300 K", "program": "The DFT code and BoltzTraP2 26.3.1", "known_error": "We have no test on the edges of a gap that may lie between d levels, whose masses depend strongly on the functional."}, "notes": ["The distance to the next band is the least at one k-point, among the states within 0.1 eV of the edge.", "A density-of-states mass gives the effective density of states at 300 K, and can lie under the conductivity mass where a band isn't parabolic.", "Spin–orbit coupling on its heavy atoms can change the masses markedly.", "Spin–orbit coupling splits a degenerate valence top, and in our tests on nine cubic crystals made the holes' density-of-states mass 1.8 times lighter."], "caution": "The crystal's structure or ground state is in some doubt; see the notes after the results.", "values": {"electron_mass_mₑ": 0.25, "electron_density_of_states_mass_mₑ": 0.2, "effective_density_of_conduction_states_at_300_K_per_cm3": 2.2e+18, "conduction_bottom_at": "Γ", "distance_to_the_next_conduction_band_eV": 0.53, "hole_mass_mₑ": 0.23, "hole_density_of_states_mass_mₑ": 0.74, "effective_density_of_valence_states_at_300_K_per_cm3": 1.6e+19, "valence_top_at": "Γ", "distance_to_the_next_valence_band_eV": 0.0}, "structure": {"cell": {"a": 6.501}, "sites": [["Y", "4a", 0, 0, 0], ["Rh", "4c", 0.25, 0.25, 0.25], ["Te", "4b", 0.5, 0.5, 0.5]], "relaxed_in": "r²SCAN", "starting_structure": "a calculated one from the Alexandria database"}, "ground_state": {"method": "r²SCAN", "program": "dft", "energy_above_hull_meV_per_atom": 0, "magnetic_order": "none"}, "notes_on_the_results": {"notes": ["Three bands meet at the valence top.", "The remaining notes are on the crystal's structure and ground state.", "Without spin–orbit coupling, a narrow gap in r²SCAN of a compound of Sb, Te, Hg or Tl can be too wide as well as too narrow."]}, "run_times": {"this_property": ["r²SCAN single point with band energies, 6 runs (3 atoms, 7×7×7 k-mesh): from 5 s (bands at 35 k-points) to 8 s (bands at 320 k-points) on 4 vCPUs (AMD EPYC), summing to 43 s.", "BoltzTraP2, band interpolation and Boltzmann transport (3 atoms, 4 bands, 323 irreducible k-points): 19 s on 4 vCPUs (AMD EPYC).", "Together these used 4.1 vCPU-minutes."]}}